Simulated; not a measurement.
{"formula": "C14H15NO5S", "space_group": "Cc", "property": "relaxed structure and formation energy", "method": {"name": "r²SCAN+rVV10", "program": "dft", "known_error": "On molecular and organic crystals with hydrogen in our tests, none with a Hubbard U, it put 14 formation energies 0.1 eV per atom below their measured enthalpies, and made volumes 5% too small, on average. Its competing phases and elements may have used any of our builds. Put on one zero, their energies agreed within 0.13 meV per atom in nine of ten, but about one magnetic run in fifty ended in another state."}, "notes": ["The hull is built from a list of measured and predicted phases of these elements, in the same method. Most of those were relaxed by a learned potential and then loosely by DFT, which in a few left the potential's cell as it was.", "The formation energy leaves out zero-point energy, which matters with so much hydrogen, and in our tests those of compounds rich in N–H bonds lay 0.06 to 0.19 eV per atom below their measured enthalpies.", "The cohesive energy is relative to free atoms, and not to free molecules.", "An organic compound can lie far above the hull and still keep, since its bonds change only over high barriers.", "The groups are judged by their atoms' distances, and leave out bonds to metals.", "A label such as C1 counts that element's sites, in the structure's order.", "The formation energy is relative to graphite, H₂ molecules, O₂ molecules, N₂ molecules and orthorhombic S₈.", "Our list of phases has no other structure of this formula, so none was compared.", "In a crystal of molecules, the gap in r²SCAN+rVV10 was typically 35 to 45% narrower than by G₀W₀ in our tests."], "structure": {"cell": {"a": 11.097, "b": 20.061, "c": 7.517, "beta": 130.14}, "sites": [["C", "4a", 0, 0.0102, 0], ["C", "4a", 0.0156, 0.2103, 0.3801], ["C", "4a", 0.0125, 0.4123, 0.804], ["C", "4a", 0.0542, 0.1097, 0.6199], ["C", "4a", 0.0524, 0.4699, 0.3515], ["C", "4a", 0.1289, 0.1568, 0.5542], ["C", "4a", 0.1613, 0.4004, 0.013], ["C", "4a", 0.2028, 0.4791, 0.5701], ["C", "4a", 0.2562, 0.3551, 0.6661], ["C", "4a", 0.2537, 0.455, 0.142], ["C", "4a", 0.3046, 0.4265, 0.7292], ["C", "4a", 0.3662, 0.315, 0.6483], ["C", "4a", 0.4472, 0.4422, 0.9404], ["C", "4a", 0.4569, 0.0235, 0.2188], ["H", "4a", 0.0084, 0.4202, 0.2841], ["H", "4a", 0.0761, 0.2426, 0.343], ["H", "4a", 0.0952, 0.1892, 0.9683], ["H", "4a", 0.146, 0.0846, 0.783], ["H", "4a", 0.1357, 0.3514, 0.503], ["H", "4a", 0.1747, 0.1274, 0.4866], ["H", "4a", 0.1546, 0.1218, 0.1514], ["H", "4a", 0.2051, 0.3505, 0.0774], ["H", "4a", 0.2308, 0.1811, 0.7129], ["H", "4a", 0.2569, 0.3319, 0.7991], ["H", "4a", 0.3008, 0.2718, 0.5376], ["H", "4a", 0.3411, 0.0158, 0.0514], ["H", "4a", 0.3955, 0.345, 0.5593], ["H", "4a", 0.4816, 0.2581, 0.9609], ["H", "4a", 0.4849, 0.3605, 0.148], ["O", "4a", 0.1274, 0.0303, 0.1769], ["O", "4a", 0.3586, 0.2552, 0.1961], ["O", "4a", 0.3992, 0.4409, 0.3462], ["O", "4a", 0.4172, 0.1418, 0.1696], ["O", "4a", 0.4423, 0.1742, 0.5093], ["N", "4a", 0.1738, 0.1705, 0.1318], ["S", "4a", 0.3536, 0.19, 0.2691]], "relaxed_in": "r²SCAN+rVV10", "before_relaxation": {"source": "a measured one from the Crystallography Open Database", "space_group": "Cc", "cell": {"a": 11.328, "b": 20.489, "c": 7.87, "beta": 131.55}, "sites": [["C", "4a", 0, 0.0078, 0], ["C", "4a", 0.0039, 0.2076, 0.3643], ["C", "4a", 0.0201, 0.4096, 0.817], ["C", "4a", 0.0481, 0.1111, 0.6058], ["C", "4a", 0.0518, 0.4751, 0.3539], ["C", "4a", 0.119, 0.1568, 0.5394], ["C", "4a", 0.1687, 0.4005, 0.0243], ["C", "4a", 0.2018, 0.4813, 0.5697], ["C", "4a", 0.2474, 0.3579, 0.6494], ["C", "4a", 0.257, 0.4551, 0.147], ["C", "4a", 0.3013, 0.4282, 0.7235], ["C", "4a", 0.357, 0.3191, 0.638], ["C", "4a", 0.4412, 0.4411, 0.9308], ["C", "4a", 0.4607, 0.0284, 0.2288], ["H", "4a", 0.0129, 0.4336, 0.2935], ["H", "4a", 0.0588, 0.2355, 0.3366], ["H", "4a", 0.1141, 0.1842, 0.9934], ["H", "4a", 0.1333, 0.0901, 0.7486], ["H", "4a", 0.1418, 0.3576, 0.5011], ["H", "4a", 0.1561, 0.1309, 0.4797], ["H", "4a", 0.1681, 0.1342, 0.1414], ["H", "4a", 0.2086, 0.3588, 0.0801], ["H", "4a", 0.2095, 0.1789, 0.6746], ["H", "4a", 0.2429, 0.3369, 0.7555], ["H", "4a", 0.2982, 0.2828, 0.534], ["H", "4a", 0.3605, 0.0231, 0.087], ["H", "4a", 0.3893, 0.3469, 0.5754], ["H", "4a", 0.4713, 0.2653, 0.928], ["H", "4a", 0.4884, 0.3631, 0.1296], ["O", "4a", 0.1249, 0.025, 0.1774], ["O", "4a", 0.356, 0.2522, 0.2007], ["O", "4a", 0.4032, 0.4431, 0.3528], ["O", "4a", 0.4287, 0.145, 0.1877], ["O", "4a", 0.4439, 0.1754, 0.5038], ["N", "4a", 0.1822, 0.1661, 0.1302], ["S", "4a", 0.3577, 0.1891, 0.2713]]}}, "values": {"formation_energy_eV_per_atom": -0.307, "energy_above_hull_meV_per_atom": 206, "cohesive_energy_eV_per_atom": 4.89, "band_gap_eV": 2.93, "gap_is_direct": true, "least_direct_gap_eV": 2.93, "density_g_per_cm3": 1.61, "volume_Å3_per_atom": 8.88, "magnetic_order": "none", "covalent_groups_of_non_metals_per_formula_unit": {"C14H15NO5S": 1}, "dimensions_of_bonding": 0, "is_polar": true, "nearest_neighbours_Å": {"H–N": 1.01, "C–H": 1.08, "C–O": 1.23, "C–C": 1.37, "O–S": 1.43}, "neighbours": {"C1": "2 O at 1.23 and 1.37 Å and 1 C at 1.44 Å", "C2, C4, C6, C9 and C12": "2 H at 1.09 to 1.10 Å (106 to 107° apart) and 2 C at 1.50 to 1.54 Å (C–C–C 113 to 116°)", "C3 and C10": "2 C at 1.38 to 1.40 Å and 1 O at 1.36 to 1.39 Å", "C5, C7 and C14": "1 H at 1.08 Å and 2 C at 1.38 to 1.41 Å (C–C–C 118 to 121°)", "C8, C11 and C13": "3 C at 1.37 to 1.50 Å", "H1, H2, H4, H5, H6, H8, H9, H10, H11, H12, H13, H14 and H15": "1 C at 1.08 to 1.10 Å", "H3": "1 N at 1.01 Å, facing 1 O at 2.32 Å (N–H···O 148°)", "H7": "1 N at 1.03 Å, facing 1 O at 1.89 Å (N–H···O 175°)", "O1": "1 C at 1.23 Å", "O2 and O5": "1 S at 1.43 Å", "O3": "2 C at 1.36 and 1.37 Å (122° apart)", "O4": "1 C at 1.39 Å and 1 S at 1.64 Å (C–O–S 119°)", "N": "2 H at 1.01 and 1.03 Å (115° apart) and 1 S at 1.60 Å", "S": "3 O (2 at 1.43 and 1 at 1.64 Å) and 1 N at 1.60 Å"}, "lowest_mixture_of_other_formulas": [{"formula": "H2O", "space_group": "R-3", "share_of_atoms": 0.417, "formation_energy_eV_per_atom": -1.067, "structure_is_from": "the Materials Project"}, {"formula": "C", "share_of_atoms": 0.382}, {"formula": "(NH4)2S", "space_group": "Fm-3m", "share_of_atoms": 0.115, "formation_energy_eV_per_atom": -0.377, "structure_is_from": "OQMD"}, {"formula": "(NH4)2S5", "space_group": "P2_1/c", "share_of_atoms": 0.052, "formation_energy_eV_per_atom": -0.3, "structure_is_from": "the Materials Project"}, {"formula": "CH4", "space_group": "I-43m", "share_of_atoms": 0.035, "formation_energy_eV_per_atom": -0.258, "structure_is_from": "the Materials Project"}], "energy_above_that_mixture_meV_per_atom": 206}, "measured": ["Measured at an unlisted temperature: a = 11.328 Å, b = 20.489 Å, c = 7.870 Å and β = 131.55° (Martins et al., CrystEngComm, 2012; COD 7207623). The relaxed volume is 6.4% smaller. In the measured cell, the relaxed fractional coordinates put every atom but H within 0.14 Å of its measured place, and every H within 0.34 Å. A measured place of H is often rough, above all where it was found with X-rays, which hardly see H and put it too near the atom that it is bonded to."], "notes_on_the_results": {"notes": ["DFT reaches this structure both by itself and after a learned potential has taken the relaxation's first steps. No distortion of lower symmetry was looked for, except any that an order of spins or orbitals brings, so the crystal may be unstable against one.", "Its volume ends 6% smaller than in the measured structure from which it began. The calculation leaves out thermal and zero-point expansion.", "The strongest bonds, judged by their lengths, form separate C₁₄H₁₅O₅NS groups, and the shortest contact between those is H–O at 1.89 Å. Between atoms other than H it is O–N at 2.92 Å.", "No moments survive from a start with parallel spins.", "The band gap is direct, at the zone-boundary point k = (0.5, 0.5, 0). Here k is in the reciprocal axes of the conventional cell."]}, "run_times": {"relaxation_and_ground_state": ["The learned potential PET-MAD, first guess at the structure, which DFT may not use (72 atoms): 51 s on 4 vCPUs (AMD EPYC).", "r²SCAN+rVV10 single point, 2 runs (72 atoms, 16 k-points, spin-polarised): 31 to 33 s each on 16 vCPUs (Intel Xeon).", "r²SCAN+rVV10 relaxation, 4 runs (72 atoms): from 24 s (16 k-points, 2 steps) to 36 s (16 k-points, 14 steps) on 16 vCPUs (Intel Xeon), summing to 2.1 min.", "r²SCAN+rVV10 single point with band energies, 3 runs (72 atoms, 16 k-points): from 29 s (bands at 34 k-points) to 73 s (bands at 60 k-points) on 16 vCPUs (Intel Xeon), summing to 2.8 min.", "Together these used 99 vCPU-minutes."]}}